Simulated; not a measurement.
{"formula": "K4ZnAs2", "space_group": "R-3m", "property": "point defect", "of": {"defect": "interstitial H"}, "method": {"name": "DD-RSH-CAM supercell at one k-point, with the atoms held where r²SCAN+rVV10 left them after a search in PBEsol, and corrected for its size", "program": "VASP 6.6.1, with our DFT code for the band gap and the permittivities, and pydefect 0.10.1 for the correction", "known_error": "Hydrogen's levels were 0.13 eV from measured ones on average in eight semiconductors."}, "notes": ["Charges from +1 to −1 were calculated, in a supercell of 56 atoms whose images lie 11.4 Å apart. There, at one mean-value k-point, away from Γ, VASP relaxed eleven defect structures with PBEsol, and then, with r²SCAN+rVV10, the best at each charge that the defect held. A relaxation stops, often at its first step in the second functional, once it is predicted to gain under 4 meV more in the first or 8 meV in the second, and that gain is counted. One that runs out of steps may have up to 50 meV left. The size correction (after Kumagai and Oba) uses a static permittivity of 6.4 to 10.3 by axis.", "Only its likeliest places were calculated, so a lower one may have been missed. Only the nearest neighbours are listed, so longer bonds may be left out.", "The remaining notes are on the crystal's structure and ground state.", "The gap in r²SCAN+rVV10 is typically 20 to 30% too narrow, by our tests."], "caution": "Some of these results are doubtful; see the notes after them.", "values": {"host_band_gap_eV": 2.08, "stable_charges": null, "transition_levels": [{"charges": "+1/-1", "above_valence_band_eV": null, "below_conduction_band_eV": null}]}, "structure": {"cell": {"a": 5.69, "c": 26.706}, "sites": [["K", "6c", 0, 0, 0.2085], ["K", "6c", 0, 0, 0.3829], ["Zn", "3a", 0, 0, 0], ["As", "6c", 0, 0, 0.0854]], "relaxed_in": "r²SCAN+rVV10", "starting_structure": "a measured one from the Crystallography Open Database"}, "ground_state": {"method": "r²SCAN+rVV10", "program": "our DFT code", "energy_above_hull_meV_per_atom": 0, "magnetic_order": "none"}, "notes_on_the_results": {"notes": ["VASP then ran DD-RSH-CAM on two of the defect's structures and on the perfect cell, with the atoms held. Those are the states that were stable in r²SCAN or might become so, and the hybrid hasn't tested any other charge. The valence-band top is the perfect cell's highest level, moved by r²SCAN's step from its k-point to the true top, and the gap of 2.1 eV is DD-RSH-CAM's by our DFT code. DD-RSH-CAM's share of exact exchange falls from 100% at short range to 22% at long range, which is the inverse of the crystal's electronic permittivity, and is half way between at 0.5 Å.", "As the Fermi level rises through the gap, the defect's charge seems to go from +1 to −1. (+1/−1) isn't settled: at a charge of 0, the search for a trapped electron found only one that has at most a quarter of its orbital on any one atom, and whose depth this method can't give. Such a carrier can still be a small polaron that one atom shares with its neighbours. By r²SCAN or r²SCAN+rVV10, with the self-interaction taken out, most that we examined had over two thirds of their orbital on seven atoms. Whatever that state's energy, the charges +1 and −1 cross 1.59 eV above the valence-band top and 0.49 eV below the conduction-band bottom, so the donor level is at least that deep. The charge of −1 may not be stable at all, since the state at a charge of 0 may lie lower.", "Counting from the valence-band top, the study from r²SCAN+rVV10's energies, in HSE06's gap of 1.4 eV, has (+1/−1) unsettled at 0.94 eV.", "At a charge of +1, it has 1 As at 1.54 Å. At a charge of −1, it has 6 K at 2.77 to 3.29 Å."]}, "run_times": {"this_property": ["Our DFT code, r²SCAN DFPT permittivity and Born charges with their ground state (7 atoms, 108 k-points, further k-points of its own for the field's response): 25 s on 16 vCPUs (AMD EPYC).", "Our DFT code, RPA@r²SCAN dielectric matrix at one q-point with its ground state (7 atoms, 4 k-points, 1,041 empty bands, 150 eV screening cutoff): 19 s on 16 vCPUs (AMD EPYC).", "Our DFT code, DD-RSH-CAM single point (7 atoms, 64 k-points): 53 s on 16 vCPUs (AMD EPYC).", "Our DFT code, r²SCAN single point, 2 runs (7 atoms): 5 s (32 k-points) and 8 s (196 k-points) on 4 vCPUs (AMD EPYC).", "Our DFT code, r²SCAN single point with band energies, 3 runs (7 atoms, 32 k-points): from 6 s (bands at 12 k-points) to 10 s (bands at 47 k-points) on 4 vCPUs (AMD EPYC), summing to 23 s.", "Our DFT code, HSE06 single point (7 atoms, 64 k-points): 46 s on 16 vCPUs (AMD EPYC).", "Our DFT code, r²SCAN single point with band energies (7 atoms, 108 k-points, bands at 4 k-points): 6 s on 4 vCPUs (AMD EPYC).", "Our DFT code, r²SCAN DFPT Γ-point phonons, permittivity and Born charges with their ground state (7 atoms, 108 k-points, further k-points of its own for the field's response): 30 s on 16 vCPUs (AMD EPYC).", "pydefect, finite-size charge corrections, 19 runs: 2 to 3 s each on 4 vCPUs, summing to 42 s.", "Its runs, timed or not, include those on the perfect crystal, and the semilocal search for the defect's structures."]}}